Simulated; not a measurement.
{"formula": "NiAl2Se4", "space_group": "R-3m", "property": "orbital make-up of the electronic states", "method": {"name": "r²SCAN+rVV10, with Löwdin's projections of the states", "program": "our DFT code", "known_error": "In our tests on 61 crystals, our DFT code and VASP agreed within 0.05 eV on a centre and 1 point on a share nine times in ten, but another choice of orbitals often changes a share by 10 to 60% of itself, and typically moves a centre by 0.1 eV, or by 0.3 for an early metal's d and 0.7 for a metal's p."}, "notes": ["Our DFT code projects the states on free atoms' orbitals, made orthogonal by Löwdin's method, and our own script averages over energy, so counts and shares are approximate.", "A shell's centre is the mean energy of the middle 80% of its filled states, over all its element's atoms, and its marks are the means around their 10% and 90% points. Its count includes its share of the bonds, so a formally empty shell has one too.", "Energies are from the valence-band top, and states are counted down to −12 eV, or −17 for Al 3p and Se 4p. A shell may have gaps between its marks, so its centre is a mean and needn't be a level. Weight in a distant band can pull a mark far out, and the centre too.", "The shares of the highest filled and the lowest empty state are means over any states that are degenerate with them. Those within 0.3 eV can differ, since a flatter band nearby can outweigh that state.", "The rest of the states lies in shells that aren't named, such as most elements' outer s, or in no orbital, as between the atoms. Most metals' empty p shells aren't projected on, so their neighbours' counts and shares take in part of that weight.", "These states are calculated without spin–orbit coupling, which would split Se 4p.", "The remaining notes are on the crystal's structure and ground state.", "Without a U, the gap in r²SCAN+rVV10 of a compound with moments on an open d shell can be several times too narrow.", "r²SCAN+rVV10 can choose the wrong magnetic order, or give one to a crystal that really has none."], "caution": "The crystal's structure or ground state is in some doubt; see the notes after the results.", "structure": {"cell": {"a": 3.778, "c": 38.196}, "sites": [["Ni", "3a", 0, 0, 0], ["Al", "6c", 0, 0, 0.2395], ["Se", "6c", 0, 0, 0.1226], ["Se", "6c", 0, 0, 0.3001]], "relaxed_in": "r²SCAN+rVV10", "starting_structure": "a calculated one from the Alexandria database"}, "values": {"filled_shells": {"Ni 3d": {"electrons_per_atom": 8.5, "centre_eV": -2.24, "lower_mark_eV": -4.2, "upper_mark_eV": -1.0}, "Al 3p": {"electrons_per_atom": 1.7, "centre_eV": null, "lower_mark_eV": null, "upper_mark_eV": -2.6}, "Se 4p": {"electrons_per_atom": 4.6, "centre_eV": -3.51, "lower_mark_eV": -6.1, "upper_mark_eV": -1.2}}, "shares_within_0.3_eV_of_the_valence_band_top_percent": {"Se 4p": 66, "Ni 3d": 25, "Al 3p": 4, "the rest": 4}, "shares_within_0.3_eV_of_the_conduction_band_bottom_percent": {"Ni 3d": 63, "Se 4p": 20, "Al 3p": 8, "the rest": 9}, "shares_of_the_highest_filled_state_percent": {"Se 4p": 68, "Ni 3d": 25, "Al 3p": 4, "the rest": 4}, "shares_of_the_lowest_empty_state_percent": {"Ni 3d": 64, "Se 4p": 18, "Al 3p": 10, "the rest": 8}}, "ground_state": {"method": "r²SCAN+rVV10", "program": "our DFT code", "energy_above_hull_meV_per_atom": 9, "magnetic_order": "antiferromagnetic"}, "notes_on_the_results": {"notes": ["Part of Al 3p lies far down, among the s bands, which pull its lower mark down to −14.2 eV, and can pull its centre too, which comes out at −6.83 eV, so neither is given as a value.", "The remaining notes are on the crystal's structure and ground state.", "A non-collinear magnetic order, of which none was calculated, is likely to be lower.", "In its magnetic order, a distortion strains the crystal by up to 0.3% and shifts atoms by up to 0.03 Å, which is averaged out in the structure that is given."]}, "run_times": {"this_property": ["Our DFT code, r²SCAN+rVV10 single point with density of states (28 atoms, 4×4×4 k-mesh, 576-point k-mesh for the density of states, spin-polarised): 4.9 min on 16 vCPUs (AMD EPYC)."]}}